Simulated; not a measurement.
{"formula": "YMg2Sn", "space_group": "P4/mmm", "property": "relaxed structure and formation energy", "method": {"name": "r²SCAN", "program": "dft", "known_error": "On alloys and other crystals with few anions or none in our tests, it missed measured formation enthalpies by 0.05 eV per atom and volumes by 1.5% on average. Its competing phases and elements may have used any of our builds. Put on one zero, their energies agreed within 0.13 meV per atom in nine of ten, but about one magnetic run in fifty ended in another state."}, "notes": ["A learned potential took the relaxation's first steps, and DFT finished it. No distortion of lower symmetry was looked for, except any that an order of spins or orbitals brings, so the crystal may be unstable against one.", "The values with spin–orbit coupling rest on a further run, with no atom moved. All the others leave it out.", "The hull is built from a list of measured and predicted phases of these elements, in the same method. Most of those were relaxed by a learned potential and then loosely by DFT, which in a few left the potential's cell as it was.", "In our tests the cohesive energies of 22 transition metals missed by 0.4 eV per atom on average, and a compound carries its elements' errors in proportion.", "The states at the Fermi level are averaged over about 0.1 eV.", "The formation energy is relative to hcp Y (ferromagnetic in r²SCAN, unlike the real metal; the moments lower that metal by about 40 meV per Y atom), hcp Mg and grey Sn.", "Our list of phases has no other structure of this formula, so none was compared.", "r²SCAN puts grey tin, the reference for Sn, about 0.1 eV per atom too far below white tin, the metal (against the real difference in Mehl et al., arXiv:2010.07168). So a metal's formation energy can be about 0.1 eV too high for each Sn atom, as our fit to measured intermetallics also finds, with a wide scatter. That changes its energy above the hull only where elemental Sn is a competing phase."], "structure": {"cell": {"a": 4.5, "c": 4.724}, "sites": [["Y", "1a", 0, 0, 0], ["Mg", "2e", 0, 0.5, 0.5], ["Sn", "1c", 0.5, 0.5, 0]], "relaxed_in": "r²SCAN", "before_relaxation": {"source": "a calculated one from the Alexandria database", "space_group": "P4/mmm", "cell": {"a": 4.503, "c": 4.759}, "sites": [["Y", "1a", 0, 0, 0], ["Mg", "2e", 0, 0.5, 0.5], ["Sn", "1c", 0.5, 0.5, 0]]}}, "values": {"formation_energy_eV_per_atom": -0.464, "energy_above_hull_meV_per_atom": 44, "cohesive_energy_eV_per_atom": 3.16, "band_gap_eV": 0.0, "states_at_fermi_level_per_eV_per_atom": 0.31, "unenhanced_sommerfeld_coefficient_mJ_per_K2_per_mol_of_atoms": 0.74, "density_g_per_cm3": 4.45, "volume_Å3_per_atom": 23.91, "magnetic_order": "none", "formation_energy_with_spin_orbit_eV_per_atom": -0.464, "band_gap_with_spin_orbit_eV": 0.0, "states_at_fermi_level_with_spin_orbit_per_eV_per_atom": 0.32, "dimensions_of_bonding": 3, "is_polar": false, "nearest_neighbours_Å": {"Mg–Mg": 3.18, "Y–Sn": 3.18}, "neighbours": {"Y": "4 Sn at 3.18 Å and 8 Mg at 3.26 Å", "Mg": "4 Mg at 3.18 Å, 4 Y at 3.26 Å and 4 Sn at 3.26 Å [cuboctahedron]", "Sn": "4 Y at 3.18 Å and 8 Mg at 3.26 Å [cuboctahedron]"}, "lowest_mixture_of_other_formulas": [{"formula": "YMgSn", "space_group": "I4/mmm", "share_of_atoms": 0.75, "formation_energy_eV_per_atom": -0.678, "structure_is_by_analogy": true}, {"formula": "Mg", "share_of_atoms": 0.25}], "energy_above_that_mixture_meV_per_atom": 44}, "notes_on_the_results": {"notes": ["The relaxed crystal is itself among the listed phases, one from Alexandria.", "No lower state came from starting with parallel or opposed spins."]}, "run_times": {"relaxation_and_ground_state": ["The learned potential PET-MAD, first guess at the structure, which DFT may not use (4 atoms): 9 s on 4 vCPUs (AMD EPYC).", "r²SCAN single point, 12 runs: from 4 s (4 atoms, 400 k-points, light settings) to 10 s (8 atoms, 196 k-points, spin-polarised, light settings) on 4 vCPUs (AMD EPYC), summing to 80 s.", "r²SCAN relaxation (4 atoms, 360 k-points, 5 steps): 8 s on 4 vCPUs (AMD EPYC).", "r²SCAN relaxation (4 atoms, 2,178 k-points, 4 steps): 10 s on 16 vCPUs (AMD EPYC).", "r²SCAN single point with band energies (4 atoms, 432 k-points, bands at 228 k-points): 9 s on 4 vCPUs (AMD EPYC).", "r²SCAN single point with density of states (4 atoms, 1,458 k-points): 12 s on 4 vCPUs (AMD EPYC).", "r²SCAN+SOC single point with density of states (4 atoms, 1,458 k-points): 15 s on 16 vCPUs (AMD EPYC).", "Together these used 15 vCPU-minutes."]}}